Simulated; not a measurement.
{"formula": "K2Na2Eu4Ta2O13", "space_group": "C2/c", "property": "Mössbauer parameters", "of": {"nucleus": "151Eu"}, "method": {"name": "r²SCAN", "program": "dft", "known_error": "In our tests its isomer shifts missed 26 measured ones by 1.3 mm/s on average, of a range of 14."}, "notes": ["The parameters are for atoms at rest. Velocities are for the γ ray of 21.54 keV. The coupling is eQVzz, for the ground level's tabulated quadrupole moment Q of +903 mb (Stone, IAEA, INDC(NDS)-0833, 2021). A site's number counts its element's sites in the structure's order.", "The isomer shift is against EuF₃, from the density at the nucleus by a straight line that is fitted to the measured shifts of 26 sites. It spreads the shifts of Eu(II) about half as widely again as they are measured. For Eu(III) it has held only in oxides and a fluoride. Beside Cl and Br, r²SCAN left that ion partly divalent, and its shift 4 mm/s too low. We haven't compared this nucleus's calculated couplings with measured ones.", "Spin–orbit coupling is left out, which can move the gradients at and beside Eu and Ta. In our tests it moved some heavy elements' by next to nothing, and Bi's in Bi₂Se₃ by over half.", "The gradients are those of the magnetic state, whose order, uneven filling of the orbitals or slight distortion can give a site a gradient or an asymmetry that the structure's symmetry forbids.", "The line was fitted to shifts from −13.6 to +0.8 mm/s, so one outside that range may be further off.", "The remaining notes are on the crystal's structure and ground state.", "r²SCAN puts Eu's filled 4f levels too high, which narrows the gap of a compound of divalent Eu or closes it, and its volume can be 5% too small. It also binds trivalent Eu too weakly, by about 0.6 eV for each Eu atom beyond its usual error, in our test against measurement.", "Beside the open 4f shell of trivalent Ce, Eu or Yb, the gap in r²SCAN usually opens at the 4f levels, and was 4 to 8 times too narrow in our tests on five oxides.", "r²SCAN can choose the wrong magnetic order, or give one to a crystal that really has none."], "caution": "The crystal's structure or ground state is in some doubt; see the notes after the results.", "structure": {"cell": {"a": 24.121, "b": 5.66, "c": 11.206, "beta": 116.6}, "sites": [["K", "8f", 0.2496, 0.0487, 0.1329], ["Na", "8f", 0.1586, 0.4652, 0.5236], ["Eu", "8f", 0.0627, 0.4663, 0.6743], ["Eu", "8f", 0.0627, 0.0416, 0.9485], ["Ta", "8f", 0.151, 0.0316, 0.2818], ["O", "4e", 0, 0.7417, 0.25], ["O", "8f", 0.001, 0.2508, 0.4786], ["O", "8f", 0.1021, 0.2298, 0.342], ["O", "8f", 0.1307, 0.1912, 0.6376], ["O", "8f", 0.1321, 0.2736, 0.1418], ["O", "8f", 0.1339, 0.2277, 0.8754], ["O", "8f", 0.2357, 0.0591, 0.3763]], "relaxed_in": "r²SCAN", "starting_structure": "a measured one from the Crystallography Open Database"}, "values": {"sites": {"Eu1": {"isomer_shift_mm_per_s": 1.0, "quadrupole_coupling_mm_per_s": null}, "Eu2": {"isomer_shift_mm_per_s": 1.0, "quadrupole_coupling_mm_per_s": null}}, "mean_isomer_shift_mm_per_s": 1.0}, "ground_state": {"method": "r²SCAN", "program": "dft", "energy_above_hull_meV_per_atom": 0, "magnetic_order": "ferromagnetic", "kind_of_order_is_decided_in_this_method": false}, "notes_on_the_results": {"notes": ["At Eu1 the calculation gives a quadrupole coupling eQVzz of +10.44 mm/s, from Vzz = +8.31 at 66° to its shortest bond (to O) and η = 0.90, with Vzz in 10²¹ V/m².", "At Eu2 the calculation gives a quadrupole coupling eQVzz of +12.40 mm/s, from Vzz = +9.87 towards a neighbouring O and η = 0.53, with Vzz in 10²¹ V/m².", "No quadrupole coupling is given as a value, since the f shell isn't half full, and this calculation can't be relied on for which of its orbitals are filled.", "No hyperfine field is given, since in our tests at Eu and Gd its contact part was 3 to 8 times the whole measured field.", "The remaining notes are on the crystal's structure and ground state.", "Its Eu has a moment of about 6 μB, which marks it as trivalent, or nearly so. The real trivalent ion has no moment in its ground state, since its orbital moment, which is left out here, cancels its spin. r²SCAN also puts its one empty majority-spin 4f level at or just above the Fermi level, which closes any real gap or makes it far too narrow.", "The magnetic order is undecided, since the lowest states are too close to rank with confidence."]}, "run_times": {"this_property": ["r²SCAN single point with electric field gradients (46 atoms, 64 k-points, spin-polarised): 3.4 min on 16 vCPUs (AMD EPYC)."]}}